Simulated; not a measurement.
{"material": "GaN with Sr on 16.7% of the cation sites and Sn on 16.7% of the cation sites, stress-free", "series": ["GaN with 8 X on cation sites and 8 Sn on cation sites, in a cell of 48 formula units, stress-free: the element X changes", "GaN with 8 Sr on cation sites and 8 X on cation sites, in a cell of 48 formula units, stress-free: the element X changes", "GaN with n Sr on cation sites and n Sn on cation sites, in a cell of 48 formula units, stress-free: the number n changes"], "method": "Plane-wave PAW DFT in our DFT code, with static nuclei, in a neutral periodic cell of 48 formula units, Ga32Sr8Sn8N48. Structures were searched with the learned potential PET-MAD, which also proposed the steps, and relaxed on r²SCAN+rVV10's forces at the k-point (¼, ¼, ¼). Values in r²SCAN, PBEsol and LDA are each relaxed again in that functional, on its own lattice, and HSE06's are single points on the r²SCAN+rVV10 structures. Energies, gaps and charges are taken on four k-points that include Γ, after a search for lower electronic states, which also tries spin in the main method, and in the others if the gap is narrow. A gap is between the last filled and the first empty level there, a defect's included. The smooth cutoff is centred at 570 eV, or 510 eV in HSE06. The cell's size and c/a are free, and it keeps its hexagonal or cubic shape. The cations are in one fixed quasi-random arrangement. Coordinations are Hoppe's effective ones, with their weighted bond lengths. The layered structure is the wurtzite's own cell, relaxed with each column's mean buckling held at zero, so it needn't be a minimum. Rock salt and zinc blende have a quasi-random arrangement of their own. Two cells' levels are lined up by the mean electrostatic potential at their N atoms. There is no vibrational, surface or interface energy.", "known_errors": ["The checks against measurements give mean differences, for r²SCAN+rVV10 unless another method is named. Our marks were set beforehand. A value's is in brackets, and changes between compositions or stresses have to be within 50% of their size, with 80% going the right way.", "The lattice constant a, against AlScN and GaScN films: 0.8% off on 13 values (mark 1%); the changes are 31% off; 9 of 9 go the right way. This met our marks.", "The ratio c/a, against AlScN, AlBN, GaScN and ZnMgO films: 0.9% off on 20 values (mark 1.5%); the changes are 33% off; 12 of 12 go the right way. This met our marks.", "The HSE06 gap, against AlScN, AlBN, AlYN and ZnMgO films: 12% off on 13 values (mark 10%); the changes are 39% off; 7 of 8 go the right way. This missed our marks.", "The dopant's share past which rock salt is lower than wurtzite, against where it first appears in films: 33% off on 4 values (mark 25%). This missed our marks. It's 49% against 35 to 40% in AlScN, 37% against 58% in ZnMgO, and 19% against 30% in AlCrN.", "Other dopants weren't checked, nor the effects of vacancies or strain.", "VASP's r²SCAN+rVV10 differs by 1% on 7 energies (of 339 meV per formula unit on average).", "In undoped crystals, on 33 energies (of 350 meV per formula unit on average), the differences from the RPA are 3% for r²SCAN+rVV10, 5% for r²SCAN, 9% for PBEsol, 6% for LDA and 4% for HSE06.", "A doped cell's stress-free phases are searched twice, the second time harder. So a lower form may remain.", "Another quasi-random arrangement of the dopants changed 36 energies between phases by 5% on average, and 27 meV per formula unit at most."], "doubts": ["Some of these results are doubtful; see the notes after them."], "energy_over_the_wurtzite_phase_meV_per_formula_unit": {"layered hexagonal (held flat)": {"r²SCAN+rVV10": 363.7, "PBEsol": 337.2, "LDA": 348.0, "HSE06": 374.4, "methods_agree_on_the_sign": "yes among these, but the wurtzite phase isn't kept in r²SCAN"}, "zinc blende": {"r²SCAN+rVV10": 30.4, "PBEsol": 28.1, "LDA": 27.6, "HSE06": 35.0, "methods_agree_on_the_sign": "yes among these, but the wurtzite phase isn't kept in r²SCAN"}}, "lowest_of_these": {"r²SCAN+rVV10": "wurtzite", "PBEsol": "wurtzite", "LDA": "wurtzite", "HSE06": "wurtzite"}, "changes": {"from": "GaN, stress-free", "the layered hexagonal (held flat) phase's energy over the wurtzite phase's, in meV per formula unit": {"r²SCAN+rVV10": -126.5, "PBEsol": -130.9, "LDA": -139.0, "HSE06": -115.3, "methods_agree_on_the_sign": "yes among these, but the wurtzite phase isn't kept in r²SCAN"}, "the zinc blende phase's energy over the wurtzite phase's, in meV per formula unit": {"r²SCAN+rVV10": 16.7, "PBEsol": 16.5, "LDA": 16.8, "HSE06": 16.1, "methods_agree_on_the_sign": "yes among these, but the wurtzite phase isn't kept in r²SCAN"}, "the wurtzite phase's gap, in eV": {"r²SCAN+rVV10": -1.86, "PBEsol": -1.68, "LDA": -1.82, "HSE06": -2.0, "methods_agree_on_the_sign": "yes among these, but the wurtzite phase isn't kept in r²SCAN"}, "the wurtzite phase's last filled and first empty levels, in eV": {"HSE06": [0.6, -1.41]}}, "phases": {"wurtzite": {"search": "PET-MAD relaxed 67 starts, of which 23 kept this phase, and r²SCAN+rVV10 refined 4.", "r²SCAN+rVV10": {"a_A": 3.36, "c_A": 5.42, "c_over_a": 1.613, "mean_u": 0.3804, "least_and_most_buckling_of_a_column_A": [0.26, 0.84], "volume_per_cation_site_A3": 26.5, "by_element": {"Ga": {"coordination": 3.8, "bond_A": 1.963, "bader_charge_e": 1.62}, "Sr": {"coordination": 4.1, "bond_A": 2.416, "bader_charge_e": 1.45}, "Sn": {"coordination": 4.0, "bond_A": 2.073, "bader_charge_e": 1.98}, "N": {"coordination": 3.4, "bond_A": 1.992, "bader_charge_e": -1.66}}}, "PBEsol": {"a_A": 3.364, "c_A": 5.425}, "LDA": {"a_A": 3.332, "c_A": 5.374}, "gap_eV": {"r²SCAN+rVV10": 0.51, "PBEsol": 0.21, "LDA": 0.31, "HSE06": 1.26}}, "layered hexagonal (held flat)": {"r²SCAN+rVV10": {"a_A": 3.508, "c_A": 4.913, "c_over_a": 1.4, "mean_u": 0.5, "least_and_most_buckling_of_a_column_A": [0.0, 0.0], "volume_per_cation_site_A3": 26.18, "by_element": {"Ga": {"coordination": 3.6, "bond_A": 1.964, "bader_charge_e": 1.62}, "Sr": {"coordination": 4.7, "bond_A": 2.43, "bader_charge_e": 1.44}, "Sn": {"coordination": 4.4, "bond_A": 2.116, "bader_charge_e": 2.04}, "N": {"coordination": 3.2, "bond_A": 1.999, "bader_charge_e": -1.66}}}, "r²SCAN": {"a_A": 3.504, "c_A": 5.01}, "PBEsol": {"a_A": 3.521, "c_A": 4.872}, "LDA": {"a_A": 3.492, "c_A": 4.806}, "gap_eV": {"r²SCAN+rVV10": 0.6, "r²SCAN": 0.56, "PBEsol": 0.21, "LDA": 0.34, "HSE06": 1.35}, "last_filled_and_first_empty_levels'_shifts_from_the_wurtzite_phase_eV": {"HSE06": [-0.14, -0.04]}}, "rock salt": {"search": "PET-MAD relaxed 27 starts, of which 0 kept this phase, and r²SCAN+rVV10 refined 2.", "not_found": "In r²SCAN+rVV10 it distorted past our own limit of 0.40 Å rms. It ended 0.66 Å rms from that lattice's sites. That end lies at +366.7 meV per formula unit from the wurtzite phase."}, "zinc blende": {"search": "PET-MAD relaxed 51 starts, of which 51 kept this phase, and r²SCAN+rVV10 refined 3.", "r²SCAN+rVV10": {"a_A": 4.728, "volume_per_cation_site_A3": 26.42, "by_element": {"Ga": {"coordination": 3.9, "bond_A": 1.964, "bader_charge_e": 1.61}, "Sn": {"coordination": 4.0, "bond_A": 2.083, "bader_charge_e": 1.96}, "Sr": {"coordination": 4.0, "bond_A": 2.413, "bader_charge_e": 1.45}, "N": {"coordination": 3.4, "bond_A": 1.993, "bader_charge_e": -1.64}}}, "r²SCAN": {"a_A": 4.741}, "PBEsol": {"a_A": 4.733}, "LDA": {"a_A": 4.688}, "gap_eV": {"r²SCAN+rVV10": 0.57, "r²SCAN": 0.57, "PBEsol": 0.21, "LDA": 0.32, "HSE06": 1.37}, "last_filled_and_first_empty_levels'_shifts_from_the_wurtzite_phase_eV": {"HSE06": [-0.13, -0.02]}}}, "r²SCAN+rVV10_structure_of_the_wurtzite_phase": {"cell_A": [[10.081, 0.0, 0.0], [0.0, 11.64, 0.0], [0.0, 0.0, 10.84]], "fractional_positions": {"Ga": "0.9943 0.0101 0.9942; 0.1688 0.2415 0.9999; 0.0018 0.1533 0.2456; 0.9963 0.0064 0.5016; 0.1535 0.2605 0.5009; 0.9923 0.1718 0.7458; 0.1567 0.4177 0.7355; 0.9876 0.6729 0.2628; 0.1587 0.9264 0.2566; 0.9919 0.5007 0.5128; 0.9893 0.6659 0.7407; 0.1531 0.9124 0.7482; 0.3297 0.1619 0.2576; 0.5070 0.4132 0.2581; 0.5071 0.2524 0.4913; 0.3333 0.4961 0.0219; 0.5070 0.7330 0.9977; 0.5167 0.9211 0.2645; 0.5210 0.7512 0.5017; 0.5150 0.8980 0.7435; 0.8365 0.2512 0.9864; 0.6736 0.1599 0.2599; 0.6767 0.9982 0.5033; 0.8352 0.2447 0.5014; 0.6692 0.1676 0.7319; 0.8356 0.4135 0.7417; 0.6625 0.4954 0.9999; 0.8353 0.9223 0.2656; 0.6785 0.5001 0.5045; 0.8319 0.7568 0.5119; 0.6748 0.6619 0.7409; 0.8417 0.9293 0.7421", "Sr": "0.1616 0.3971 0.2439; 0.3391 0.9863 0.0024; 0.3453 0.0052 0.4915; 0.3200 0.1527 0.7337; 0.5109 0.4112 0.7564; 0.3365 0.6916 0.7718; 0.6578 0.0156 0.9911; 0.8150 0.7640 0.9812", "Sn": "0.9982 0.4963 0.9912; 0.1493 0.7526 0.0101; 0.1553 0.7542 0.4991; 0.5010 0.2571 0.0123; 0.3388 0.6725 0.2343; 0.3301 0.4968 0.5015; 0.8329 0.4102 0.2512; 0.6759 0.6696 0.2575", "N": "0.9938 0.9948 0.1853; 0.1661 0.2032 0.1733; 0.9973 0.1682 0.4310; 0.1480 0.4254 0.4583; 0.0062 0.0117 0.6814; 0.1289 0.2658 0.6773; 0.0029 0.1750 0.9325; 0.1743 0.4118 0.9542; 0.9744 0.5223 0.1816; 0.1512 0.7557 0.2054; 0.9860 0.6600 0.4440; 0.1360 0.9146 0.4301; 0.9930 0.5025 0.6957; 0.1292 0.7583 0.6823; 0.0139 0.6552 0.9202; 0.1346 0.9086 0.9316; 0.3412 0.9928 0.2359; 0.5089 0.2464 0.2072; 0.3256 0.2137 0.4284; 0.5155 0.4229 0.4407; 0.3333 0.9442 0.7101; 0.5181 0.2290 0.6589; 0.3362 0.1858 0.9471; 0.4942 0.4258 0.9797; 0.3576 0.5005 0.2049; 0.5148 0.7596 0.1867; 0.3394 0.6753 0.4367; 0.5411 0.8991 0.4356; 0.3097 0.4991 0.6864; 0.5356 0.7467 0.6705; 0.3269 0.6634 0.0111; 0.5171 0.8703 0.9173; 0.6755 0.0017 0.2138; 0.8372 0.2427 0.1792; 0.6748 0.1663 0.4375; 0.8366 0.4115 0.4431; 0.6726 0.0006 0.6864; 0.8327 0.2509 0.6833; 0.6683 0.2105 0.9130; 0.8273 0.4148 0.9340; 0.6660 0.4975 0.1900; 0.8392 0.7619 0.2103; 0.6783 0.6604 0.4458; 0.8395 0.9185 0.4498; 0.7022 0.5105 0.6751; 0.8337 0.7566 0.6958; 0.6356 0.6355 0.9194; 0.8504 0.9506 0.9120"}}, "notes_on_the_results": {"doubts": ["In r²SCAN, the wurtzite phase had 1 of its 24 columns turn over. It ended with a mean buckling of 0.64 Å, 0 columns flat, and its atoms 0.22 Å rms sideways from their sites."]}, "run_times": ["one phase's search with PET-MAD, and its r²SCAN+rVV10 relaxations in our DFT code, 6 runs (96 atoms): 156 to 522 s each on 8 vCPUs (AMD EPYC 9755, Intel Xeon, Intel Xeon 6975P-C).", "one route's r²SCAN+rVV10 relaxations and elastic bands in our DFT code, with starts and steps from PET-MAD (96 atoms): 1,166 s on 8 vCPUs (AMD EPYC 9755).", "r²SCAN+rVV10 single points in our DFT code, with a search for lower electronic states and Bader charges (96 atoms): 1,232 s on 8 vCPUs (AMD EPYC 9755).", "the phases, bands and saddle relaxed again in r²SCAN, in our DFT code, with steps from PET-MAD (96 atoms): 330 s on 8 vCPUs (AMD EPYC 9755).", "r²SCAN single points in our DFT code, with a search for lower electronic states (96 atoms): 416 s on 8 vCPUs (AMD EPYC 9755).", "the phases, bands and saddle relaxed again in PBEsol, in our DFT code, with steps from PET-MAD (96 atoms): 480 s on 8 vCPUs (AMD EPYC 9755).", "PBEsol single points in our DFT code, with a search for lower electronic states (96 atoms): 790 s on 8 vCPUs (AMD EPYC 9755).", "the phases, bands and saddle relaxed again in LDA, in our DFT code, with steps from PET-MAD (96 atoms): 595 s on 8 vCPUs (AMD EPYC 9755).", "LDA single points in our DFT code, with a search for lower electronic states (96 atoms): 581 s on 8 vCPUs (AMD EPYC 9755).", "HSE06 single points in our DFT code, with a search for lower electronic states (96 atoms): 136 s on one H100."]}